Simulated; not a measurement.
{"material": "PdCoO₂ on 6H-SiC(0001)", "family": "contacts to silicon carbide", "design": {"semiconductor": "6H-SiC", "face": "(0001)", "contact": "PdCoO2"}, "name": "PdCoO₂ on 6H-SiC(0001)", "semiconductor": "6H-SiC", "semiconductor_face": "(0001)", "contact": "PdCoO2", "contact_structure": "delafossite", "contact_space_group": "R-3m", "spin": "none, so any magnetic order is left out", "terminating_element": null, "segregated_element": null, "method": "Periodic cells of alternating semiconductor and contact, each with two interfaces and its own orientation of the contact, which takes the strain. The learned potential PET-MAD chose each cell's endings and arrangement. Our DFT code then relaxed all but the semiconductor's middle in r²SCAN (PAW, 480 eV). A barrier joins r²SCAN's Fermi level to the bulk's HSE06 band edges through the electrostatic potential in that middle, with spin–orbit coupling in the valence edge. It is the named face's, and the interface energy is the mean of that face's and the opposite one's. The interface energy is against the bulk semiconductor and the strained contact, whose strain energy is the learned potential's, at the chemical potentials given, which are in the middle of any range that is left free, and against the pure element for any added atoms. That with no reservoir has each cell at the potentials that favour it least, of those that the two crystals allow. A relaxation has settled once its forces are under 0.12 eV/Å and the next step promises under 0.03 eV, or once they are under 0.35 eV/Å and two steps have gained under 0.03 eV.", "check_against_measurements": {"summary": "This method failed its comparison with measurements on such contacts. Against 8 published barriers of cleanly laid or reacted contacts on bare 6H-SiC, it was 0.39 eV off (root mean square), and 0.18 eV too high on average. Seven more, on oxygen-covered 3C-SiC, were 0.71 eV too low. Over all 15, the difference between two contacts was 0.51 eV off, which is worse than the 0.41 eV of predicting none, and had the right sign in only 12 of 23 pairs that differ by 0.2 eV or more. Most compounds, and interface energies, are unchecked. The calculated gaps are 0.11 to 0.14 eV under the measured ones in Hara's thesis (Kyoto University). So these values are this method's, and aren't known to be a real contact's.", "properties": {}}, "notes": ["on this polar face the barrier is rough, as the potential's slope in the semiconductor's middle is followed in a straight line to the face", "every interface is clean and at 0 K; the search lets the outer 3 to 4 Å of each crystal mix, which for a reactive metal can take up most or all of the contact, as that may be only 11 Å thick", "the search is short and can miss the lowest arrangement, and the barriers have no image lowering or band bending", "the k-mesh is shifted to leave out the zone's centre, so states at a band's very edge aren't sampled; a negative barrier means that the Fermi level lies in the band, and its size is rough", "VASP supplied the band edges' small steps from the k-mesh to the true extrema, and the spin–orbit shift", "the search could add or remove outer atoms, so the element that meets the contact needn't be the one that usually ends this face"], "caution": "Some of these results are doubtful; see the notes after them.", "electron_barrier_eV": 1.73, "hole_barrier_eV": 1.18, "hse06_band_gap_eV": 2.91, "interface_energy_J_per_m2": -4.78, "interface_energy_with_no_reservoir_J_per_m2": -1.85, "values_are": "means over the cells", "cells_without_a_result": 0, "barrier_standard_error_eV": 0.27, "barrier_standard_error_is": "from the 0.27 eV by which such a contact's cells usually scatter", "chemical_potentials_against_the_elements_eV": {"Si": -0.36, "C": -0.36, "Pd": -1.44, "Co": -1.44, "O": -0.72}, "cells": [{"contact_face": "(0001)", "contact_strains_percent": [-5.7, -5.7], "area_angstrom2": 24.6, "formula": "C24Co8O21Pd8Si29", "electron_barrier_eV": 1.73, "hole_barrier_eV": 1.18, "interface_energy_J_per_m2": -4.78, "rough_electron_barrier_at_the_opposite_face_eV": 2.08, "k_mesh": [6, 6, 1], "largest_force_eV_per_angstrom": 0.101, "relaxation_settled": true, "thickest_mixed_layer_angstrom": 2.3, "contact_atoms": 37, "contact_atoms_over_3.6_angstrom_from_the_semiconductors": 21, "structure_from_the_learned_potential": {"lattice_angstrom": [[0.0, 5.329, 0.0], [-4.615, -2.664, 0.0], [1.115, 0.039, 38.689]], "species": ["Pd", "Pd", "Pd", "Si", "Pd", "Si", "O", "O", "O", "O", "Si", "Si", "C", "C", "C", "Si", "Si", "Si", "C", "C", "C", "Si", "Si", "Si", "C", "C", "C", "Si", "Si", "Si", "C", "C", "C", "Si", "Si", "Si", "C", "C", "C", "Si", "Si", "Si", "C", "C", "C", "Si", "Si", "Si", "C", "C", "C", "Si", "Si", "Si", "C", "C", "C", "Si", "Si", "Si", "O", "O", "O", "Si", "O", "O", "Co", "Co", "Co", "Co", "O", "O", "O", "O", "Pd", "Pd", "Pd", "Pd", "O", "O", "O", "O", "Co", "Co", "Co", "Co", "O", "O", "O", "O"], "cartesian_positions_angstrom": [[-2.337, 3.115, -14.354], [-4.274, 1.118, -14.031], [-0.798, 1.189, -13.188], [-3.593, 2.576, -12.435], [-2.817, -0.539, -12.427], [-1.0, 3.361, -12.232], [-3.328, 2.21, -10.857], [-0.846, 3.308, -10.585], [-3.237, -0.327, -10.135], [-1.134, 0.889, -10.107], [-2.702, 1.194, -9.746], [-0.161, 2.099, -9.66], [-3.047, 1.733, -7.974], [-0.016, 1.84, -7.84], [-1.554, 4.438, -7.666], [-0.017, 5.314, -7.349], [-1.564, 2.696, -7.228], [-3.057, -0.014, -7.203], [-3.093, 0.014, -5.313], [0.028, 0.007, -5.379], [-1.552, 2.643, -5.324], [-0.004, 1.768, -4.73], [-1.53, 4.444, -4.754], [-3.084, 1.781, -4.717], [0.0, 1.776, -2.831], [-1.538, 4.441, -2.831], [-3.077, 1.776, -2.831], [-1.538, 0.888, -2.204], [-3.077, -1.776, -2.204], [0.0, 3.553, -2.204], [-1.538, 0.888, -0.317], [-3.077, -1.776, -0.317], [0.0, 3.553, -0.317], [-3.077, 0.0, 0.314], [0.0, 0.0, 0.314], [-1.538, 2.664, 0.314], [-3.077, 0.0, 2.206], [0.0, 0.0, 2.206], [-1.538, 2.664, 2.206], [-1.538, 0.888, 2.831], [-3.077, -1.776, 2.831], [0.0, 3.553, 2.831], [-1.539, 0.889, 4.722], [-3.078, -1.775, 4.724], [-0.001, 3.554, 4.724], [-0.002, 1.777, 5.345], [-1.539, 4.442, 5.347], [-3.076, 1.777, 5.345], [-3.073, 1.775, 7.239], [-4.619, -0.89, 7.239], [-1.538, 4.444, 7.242], [-3.085, -0.002, 7.864], [-4.607, 2.662, 7.864], [-1.538, 2.669, 7.866], [-4.599, 2.662, 9.763], [-3.091, -0.002, 9.763], [-1.537, 2.677, 9.768], [-1.537, -0.87, 10.364], [-0.009, 1.772, 10.386], [-3.065, 1.772, 10.386], [-1.538, -0.627, 11.99], [-0.21, 1.65, 12.029], [-2.863, 1.652, 12.028], [-1.537, 0.883, 12.626], [-1.541, 0.797, 14.258], [-1.526, 3.434, 14.43], [-0.702, 4.762, 15.414], [-0.708, 2.126, 15.43], [-3.186, 0.772, 15.444], [-3.108, 3.445, 15.478], [-2.318, -0.532, 16.395], [-2.324, 2.088, 16.398], [-0.004, 0.776, 16.462], [-0.026, 3.446, 16.459], [-2.339, 2.101, 18.444], [-0.03, 3.438, 18.482], [-2.34, -0.555, 18.445], [-0.028, 0.773, 18.484], [-2.346, 2.089, 20.442], [-0.028, 3.43, 20.459], [-2.349, -0.554, 20.448], [-0.038, 0.773, 20.482], [-1.583, 3.434, 21.458], [-3.882, 2.102, 21.504], [-1.579, 0.761, 21.509], [-3.874, -0.565, 21.511], [-0.809, 4.742, 22.51], [-3.102, 3.428, 22.503], [-0.812, 2.114, 22.502], [-3.11, 0.777, 22.534]]}, "structure_relaxed_in_r2scan": {"lattice_angstrom": [[0.0, 5.329, 0.0], [-4.615, -2.664, 0.0], [1.27, 0.094, 38.651]], "species": ["Pd", "Pd", "Pd", "Si", "Pd", "Si", "O", "O", "O", "O", "Si", "Si", "C", "C", "C", "Si", "Si", "Si", "C", "C", "C", "Si", "Si", "Si", "C", "C", "C", "Si", "Si", "Si", "C", "C", "C", "Si", "Si", "Si", "C", "C", "C", "Si", "Si", "Si", "C", "C", "C", "Si", "Si", "Si", "C", "C", "C", "Si", "Si", "Si", "C", "C", "C", "Si", "Si", "Si", "O", "O", "O", "Si", "O", "O", "Co", "Co", "Co", "Co", "O", "O", "O", "O", "Pd", "Pd", "Pd", "Pd", "O", "O", "O", "O", "Co", "Co", "Co", "Co", "O", "O", "O", "O"], "cartesian_positions_angstrom": [[-2.375, 3.145, -14.362], [-4.303, 1.16, -13.998], [-0.753, 1.246, -13.296], [-3.603, 2.634, -12.416], [-2.784, -0.508, -12.451], [-1.004, 3.334, -12.19], [-3.322, 2.214, -10.861], [-0.855, 3.307, -10.547], [-3.231, -0.32, -10.152], [-1.126, 0.894, -10.119], [-2.693, 1.196, -9.749], [-0.145, 2.089, -9.652], [-3.04, 1.726, -7.979], [-0.007, 1.828, -7.841], [-1.549, 4.426, -7.674], [-0.002, 5.312, -7.338], [-1.555, 2.672, -7.216], [-3.06, -0.014, -7.195], [-3.086, 0.011, -5.313], [0.026, 0.001, -5.38], [-1.546, 2.64, -5.323], [0.001, 1.766, -4.721], [-1.529, 4.439, -4.743], [-3.08, 1.778, -4.709], [0.0, 1.776, -2.831], [-1.538, 4.441, -2.831], [-3.077, 1.776, -2.831], [-1.538, 0.888, -2.204], [-3.077, -1.776, -2.204], [0.0, 3.553, -2.204], [-1.538, 0.888, -0.317], [-3.077, -1.776, -0.317], [0.0, 3.553, -0.317], [-3.077, 0.0, 0.314], [0.0, 0.0, 0.314], [-1.538, 2.664, 0.314], [-3.077, 0.0, 2.206], [0.0, 0.0, 2.206], [-1.538, 2.664, 2.206], [-1.538, 0.888, 2.831], [-3.077, -1.776, 2.831], [0.0, 3.553, 2.831], [-1.539, 0.888, 4.719], [-3.076, -1.776, 4.722], [-0.0, 3.552, 4.722], [-0.002, 1.775, 5.346], [-1.538, 4.443, 5.348], [-3.076, 1.776, 5.346], [-3.073, 1.774, 7.235], [-4.619, -0.89, 7.234], [-1.538, 4.444, 7.239], [-3.086, -0.003, 7.867], [-4.607, 2.662, 7.867], [-1.539, 2.67, 7.869], [-4.599, 2.658, 9.761], [-3.096, -0.006, 9.761], [-1.539, 2.677, 9.767], [-1.54, -0.874, 10.36], [-0.011, 1.769, 10.383], [-3.068, 1.77, 10.382], [-1.542, -0.629, 11.987], [-0.214, 1.645, 12.027], [-2.865, 1.649, 12.026], [-1.541, 0.879, 12.609], [-1.548, 0.791, 14.245], [-1.516, 3.429, 14.412], [-0.722, 4.751, 15.401], [-0.724, 2.129, 15.414], [-3.174, 0.778, 15.459], [-3.095, 3.438, 15.491], [-2.329, -0.535, 16.417], [-2.328, 2.087, 16.424], [-0.005, 0.772, 16.438], [-0.023, 3.443, 16.438], [-2.343, 2.101, 18.444], [-0.035, 3.438, 18.459], [-2.344, -0.555, 18.442], [-0.03, 0.772, 18.458], [-2.351, 2.089, 20.442], [-0.04, 3.433, 20.449], [-2.354, -0.553, 20.447], [-0.044, 0.772, 20.468], [-1.594, 3.434, 21.452], [-3.883, 2.102, 21.494], [-1.585, 0.763, 21.507], [-3.881, -0.563, 21.502], [-0.812, 4.737, 22.51], [-3.117, 3.432, 22.512], [-0.816, 2.119, 22.505], [-3.112, 0.781, 22.54]]}}], "notes_on_the_results": {"notes": ["in its cell the two crystals have mixed, so the interface isn't abrupt: the barrier there is that of the mixed layer found, and not of the contact's own crystal and face, and the interface energy includes the heat of that reaction, as far as this thin cell and short search let it go", "the search could add or remove atoms at the chemical potentials given, as if from a reservoir, and the interface energy includes what that gained; had the two crystals been their only source, with pure elements left over, the same cells would give −1.85 J/m², or less if those elements reacted in turn"]}, "run_times": ["structure search with the learned potential PET-MAD, 2 runs (90 to 214 atoms): 545 to 1,121 s each on 16 vCPUs (AMD EPYC, Intel Xeon).", "r²SCAN relaxation in our DFT code (90 atoms): 227 s on 16 vCPUs (Intel Xeon).", "r²SCAN single point in our DFT code (90 atoms): 345 s on 16 vCPUs (Intel Xeon)."]}